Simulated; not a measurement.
{"formula": "Sc12Co5Bi", "space_group": "Immm", "property": "magnetic ground state among collinear orders", "method": {"name": "r²SCAN", "program": "dft", "known_error": "On metals of V to Ni other than oxides and halides in our tests, it told rightly whether a magnet has a net moment or is an antiferromagnet in 82 of 96, made strong magnets' net moments 14% too large on average, and gave moments to 13 of 22 that have no magnetic order. Its competing phases and elements may have used any of our builds. Put on one zero, their energies agreed within 0.13 meV per atom in nine of ten, but about one magnetic run in fifty ended in another state."}, "notes": ["The moments are spins alone, and a site's is that within a sphere whose radius is about 0.4 of its atom's shortest bond.", "A label such as Sc1 counts that element's sites, in the structure's order.", "The values with spin–orbit coupling rest on a further run, with no atom moved and the spins started along c. All the others leave it out.", "Plain r²SCAN's moments in the antiferromagnetic metals that we tested were about right where the measured ones are large, but 1 to 2 μB too high where those are about 2 μB or less. Plain r²SCAN also gives moments, small or large, to many metals that have no magnetic order."], "caution": "Some of these results are doubtful; see the notes after them.", "structure": {"cell": {"a": 8.789, "b": 8.761, "c": 9.205}, "sites": [["Sc", "8l", 0, 0.305, 0.3112], ["Sc", "8m", 0.202, 0, 0.2171], ["Sc", "8n", 0.1823, 0.2776, 0], ["Co", "2a", 0, 0, 0], ["Co", "4e", 0.3689, 0, 0], ["Co", "4j", 0.5, 0, 0.384], ["Bi", "2c", 0.5, 0.5, 0]], "relaxed_in": "r²SCAN", "starting_structure": "a calculated one from the Open Quantum Materials Database"}, "values": {"magnetic_order": "antiferromagnetic", "kind_of_order_is_decided_in_this_method": false, "net_moment_μB_per_formula_unit": 0.0, "site_moments_μB": {"Sc1": [0.04, -0.04, 0.0], "Sc2": [0.12, -0.12], "Sc3": [0.05, -0.05], "Co1": [1.37, -1.37], "Co2": [0.7, -0.7], "Co3": [0.07, -0.07]}, "with_spin_orbit": {"sizes_of_spin_moments_μB": {"Co": {"from": 0.08, "to": 1.36}}}, "without_it_on_the_same_k_points": {"sizes_of_spin_moments_μB": {"Co": {"from": 0.08, "to": 1.37}}}, "list_of_orders": [{"order": "parallel spins", "energy_meV_per_magnetic_atom": 0}, {"order": "the ground state's order (spins opposed in none of the Co2–Co2 pairs at 2.26 Å and half of the Co1–Co2 pairs at 6.46 Å)", "energy_meV_per_magnetic_atom": 1.3}, {"order": "spins opposed in none of the Co2–Co2 pairs at 2.26 Å and all of the Co1–Co2 pairs at 6.46 Å", "energy_meV_per_magnetic_atom": 5.1}, {"order": "spins opposed in all of the Co2–Co2 pairs at 2.26 Å and half of the Co1–Co2 pairs at 6.46 Å (0.2 to 1.3 μB on Co)", "energy_meV_per_magnetic_atom": 19.8}]}, "ground_state": {"method": "r²SCAN", "program": "dft", "energy_above_hull_meV_per_atom": 0}, "notes_on_the_results": {"notes": ["By their coarse meshes of k-points, the list's energies can be several meV off.", "The magnetic order is undecided, since the lowest states are too close to rank with confidence. One of them has a net moment of 1.3 μB per formula unit, and the values are for another. Spins are parallel out to 5.55 Å, and opposed in half of the Co1–Co2 pairs at 6.46 Å and in none of the Co2–Co2 pairs at 6.49 Å. The spins form alternating (011) layers, 6.3 Å apart.", "This is the lowest state found from 12 collinear starts. The list's distances and energies, per magnetic atom, are from rougher runs with fewer k-points, on the structure relaxed from parallel spins. With the two compared states relaxed and with the full k-points, this state lies 0.8 meV per magnetic atom below parallel spins. The list leaves out further states, from +16.9 up. The atoms that count as magnetic here are 3/5 of the Co."]}}